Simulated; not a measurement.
{"formula": "HfAu", "space_group": "P4/nmm", "property": "relaxed structure and ground state", "method": {"name": "LDA", "program": "dft", "in_general": "The crystal is relaxed with density functional theory in a plane-wave PAW code, using LDA, the local density approximation, with spin. DFT starts from a learned potential's guess (PET-MAD or PET-OMat) where that lies near the starting structure, and from the starting structure too where the guess goes far. A few collinear magnetic orders are tried wherever a moment survives, and the relaxation keeps the starting symmetry unless such an order lowers it. All this is at 0 K, for perfectly ordered crystals, without zero-point energy, spin–orbit coupling, a Hubbard U or long-range dispersion forces.", "caveats": ["Its PAW files were made for PBE, and in tests two programs' LDA formation energies typically differed by 0.01 eV per atom, and by 0.02 in oxides."]}, "values": {"volume_Å3_per_atom": 18.33, "density_g_per_cm3": 17.01, "formation_energy_eV_per_atom": -0.59, "band_gap_eV": 0.0, "magnetic_order": "none"}, "structure": {"origin_choice": 2, "cell": {"a": 3.436, "c": 6.211}, "sites": [["Hf", "2c", 0.25, 0.25, 0.1476], ["Au", "2c", 0.25, 0.25, 0.6272]], "relaxed_in": "LDA", "starting_structure": "a calculated one from the Materials Project", "before_relaxation": {"space_group": "P4/nmm", "origin_choice": 2, "cell": {"a": 3.484, "c": 6.321}, "sites": [["Hf", "2c", 0.25, 0.25, 0.1484], ["Au", "2c", 0.25, 0.25, 0.6286]]}}, "notes_on_the_results": {"notes": ["Relaxed HfAu: space group P4/nmm, 4 atoms in the primitive cell, 18.33 Å³ per atom, 17.01 g/cm³", "Neighbours: Hf has 6 Au (4 at 2.80, 1 at 2.98 and 1 at 3.23 Å) and 8 Hf (4 at 3.04 and 4 at 3.44 Å). Au has 6 Hf (4 at 2.80, 1 at 2.98 and 1 at 3.23 Å) and 4 Au at 2.90 Å.", "Formation energy: −0.590 eV per atom, from hcp Hf (space group P6_3/mmc) and fcc Au (space group Fm-3m).", "Magnetism: no moments. No lower state came from starting with parallel spins.", "Band gap (LDA): none, so it is a metal. The density of states at the Fermi level, averaged over about 0.1 eV, is 0.49 per eV per atom."]}, "run_times": {"this_calculation": ["LDA single point, 4 runs (4 atoms): from 5 s to 8 s (both of those: 392 k-points, spin-polarised, light settings) on 4 vCPUs (AMD EPYC), summing to 26 s.", "LDA relaxation, 2 runs (4 atoms): 7 s (486 k-points, 5 steps) and 26 s (2,744 k-points, 4 steps) on 4 vCPUs.", "LDA single point with band energies (4 atoms, 576 k-points, bands at 269 k-points): 9 s on 4 vCPUs (AMD EPYC).", "Together these used 4.5 vCPU-minutes."]}}